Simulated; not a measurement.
{"formula": "CaTi2F10", "space_group": "C2", "property": "Raman spectrum", "method": {"name": "harmonic modes at Γ, from force constants, Born charges and Raman tensors by perturbation theory in r²SCAN, with Placzek's formula for a powder's areas at 532 nm and 300 K, off resonance", "program": "The DFT code, with our own scripts for the modes, their symmetries and their areas", "known_error": "In our tests on 40 insulators, half of 110 measured Raman lines were met within 1.4%, and nine in ten within 7%; the line of largest area was the one that is measured strongest in 8 of 10 crystals (whose spectra we took from memory), and no efficiency was set against a measured one."}, "notes": ["Strongest means of largest area. Widths aren't calculated, and a narrow line may stand taller.", "A mode whose frequency is imaginary or zero has no Raman strength.", "Only a few kinds of bond are examined in naming a mode's motion, so it may also stretch others.", "A negative frequency is an imaginary one.", "Stability away from Γ wasn't calculated.", "The remaining notes are on the crystal's structure and ground state.", "The gap of a halide in r²SCAN is typically 25 to 35% too narrow, by our tests."], "caution": "Some of these results are doubtful; see the notes after them.", "values": {"lines_allowed_by_symmetry": 36, "strongest_line_cm-1": 629, "strongest_line_percent_of_area": 19, "strongest_line_efficiency_1e-9_per_cm_per_sr": 26, "total_efficiency_1e-9_per_cm_per_sr": 130, "lines": [{"frequency_cm-1": -7, "symmetry": "B", "area_percent_of_strongest": null, "kinetic_energy_and_motion": "F 100%"}, {"frequency_cm-1": 25, "symmetry": "B", "area_percent_of_strongest": null, "kinetic_energy_and_motion": "F 98%"}, {"frequency_cm-1": 50, "symmetry": "A", "area_percent_of_strongest": 3, "kinetic_energy_and_motion": "F 100%"}, {"frequency_cm-1": 93, "symmetry": "B", "area_percent_of_strongest": 9, "kinetic_energy_and_motion": "F 90%"}, {"frequency_cm-1": 106, "symmetry": "B", "area_percent_of_strongest": 13, "kinetic_energy_and_motion": "F 80%, Ti 20%"}, {"frequency_cm-1": 108, "symmetry": "A", "area_percent_of_strongest": 10, "kinetic_energy_and_motion": "F 84%"}, {"frequency_cm-1": 109, "symmetry": "A", "area_percent_of_strongest": 8, "kinetic_energy_and_motion": "F 87%"}, {"frequency_cm-1": 128, "symmetry": "A", "area_percent_of_strongest": 52, "kinetic_energy_and_motion": "F 94%"}, {"frequency_cm-1": 144, "symmetry": "B", "area_percent_of_strongest": 2, "kinetic_energy_and_motion": "Ti 57%, F 31%"}, {"frequency_cm-1": 148, "symmetry": "A", "area_percent_of_strongest": 3, "kinetic_energy_and_motion": "F 96%"}, {"frequency_cm-1": 165, "symmetry": "B", "area_percent_of_strongest": 2, "kinetic_energy_and_motion": "F 95%"}, {"frequency_cm-1": 177, "symmetry": "A", "area_percent_of_strongest": 33, "kinetic_energy_and_motion": "F 88%"}, {"frequency_cm-1": 193, "symmetry": "A", "area_percent_of_strongest": 6, "kinetic_energy_and_motion": "F 59%, Ca 38%"}, {"frequency_cm-1": 201, "symmetry": "B", "area_percent_of_strongest": 19, "kinetic_energy_and_motion": "F 80%, Ca 16%"}, {"frequency_cm-1": 232, "symmetry": "A", "area_percent_of_strongest": 11, "kinetic_energy_and_motion": "F 89%"}, {"frequency_cm-1": 233, "symmetry": "B", "area_percent_of_strongest": 1, "kinetic_energy_and_motion": "Ca 54%, F 41%"}, {"frequency_cm-1": 257, "symmetry": "B", "area_percent_of_strongest": 9, "kinetic_energy_and_motion": "F 65%, Ti 28%"}, {"frequency_cm-1": 260, "symmetry": "A", "area_percent_of_strongest": 7, "kinetic_energy_and_motion": "F 70%, Ti 29%"}, {"frequency_cm-1": 272, "symmetry": "B", "area_percent_of_strongest": 5, "kinetic_energy_and_motion": "F 75%, Ca 23%"}, {"frequency_cm-1": 274, "symmetry": "A", "area_percent_of_strongest": 3, "kinetic_energy_and_motion": "F 98%"}, {"frequency_cm-1": 283, "symmetry": "B", "area_percent_of_strongest": 40, "kinetic_energy_and_motion": "F 92%"}, {"frequency_cm-1": 291, "symmetry": "B", "area_percent_of_strongest": 24, "kinetic_energy_and_motion": "F 80%, Ca 19%"}, {"frequency_cm-1": 306, "symmetry": "A", "area_percent_of_strongest": 4, "kinetic_energy_and_motion": "F 62%, Ca 24%"}, {"frequency_cm-1": 313, "symmetry": "B", "area_percent_of_strongest": "<1", "kinetic_energy_and_motion": "F 50%, Ca 26%, Ti 24%"}, {"frequency_cm-1": 342, "symmetry": "A", "area_percent_of_strongest": 3, "kinetic_energy_and_motion": "F 89%"}, {"frequency_cm-1": 424, "symmetry": "A", "area_percent_of_strongest": 11, "kinetic_energy_and_motion": "Ti 75%, F 25%; stretches Ti–F"}, {"frequency_cm-1": 445, "symmetry": "B", "area_percent_of_strongest": 1, "kinetic_energy_and_motion": "F 97%; stretches Ti–F"}, {"frequency_cm-1": 484, "symmetry": "B", "area_percent_of_strongest": "<1", "kinetic_energy_and_motion": "F 95%; stretches Ti–F"}, {"frequency_cm-1": 500, "symmetry": "A", "area_percent_of_strongest": 15, "kinetic_energy_and_motion": "F 87%; stretches Ti–F"}, {"frequency_cm-1": 516, "symmetry": "B", "area_percent_of_strongest": "<1", "kinetic_energy_and_motion": "F 95%; stretches Ti–F"}, {"frequency_cm-1": 589, "symmetry": "B", "area_percent_of_strongest": 1, "kinetic_energy_and_motion": "F 56%, Ti 44%; stretches Ti–F"}, {"frequency_cm-1": 596, "symmetry": "A", "area_percent_of_strongest": 9, "kinetic_energy_and_motion": "F 56%, Ti 43%; stretches Ti–F"}, {"frequency_cm-1": 629, "symmetry": "A", "area_percent_of_strongest": 100, "kinetic_energy_and_motion": "F 89%; stretches Ti–F"}, {"frequency_cm-1": 635, "symmetry": "B", "area_percent_of_strongest": 15, "kinetic_energy_and_motion": "F 88%; stretches Ti–F"}, {"frequency_cm-1": 716, "symmetry": "B", "area_percent_of_strongest": 10, "kinetic_energy_and_motion": "F 75%, Ti 25%; stretches Ti–F"}, {"frequency_cm-1": 720, "symmetry": "A", "area_percent_of_strongest": 83, "kinetic_energy_and_motion": "F 68%, Ti 32%; stretches Ti–F"}], "optical_modes_by_where_symmetry_allows_them": {"Raman and infrared": "17A + 19B"}, "mean_electronic_permittivity": 2.18}, "structure": {"cell": {"a": 9.067, "b": 6.547, "c": 7.738, "beta": 117.09}, "sites": [["Ca", "2a", 0, 0, 0], ["Ti", "4c", 0.0096, 0.4609, 0.258], ["F", "2a", 0, 0.3993, 0], ["F", "2b", 0, 0.5029, 0.5], ["F", "4c", 0.0189, 0.7309, 0.1954], ["F", "4c", 0.0181, 0.181, 0.7515], ["F", "4c", 0.2275, 0.44, 0.3844], ["F", "4c", 0.2238, 0.4902, 0.862]], "relaxed_in": "r²SCAN", "starting_structure": "a calculated one from the Materials Project"}, "ground_state": {"method": "r²SCAN", "program": "dft", "energy_above_hull_meV_per_atom": 38, "magnetic_order": "none"}, "notes_on_the_results": {"notes": ["Its lines under 50 cm⁻¹ aren't counted among the strongest, in the shares or in the efficiencies. They lie close to the laser's own line, and their areas go nearly as the inverse square of an unsure frequency. As calculated, and in percent of the strongest line above 50 cm⁻¹, the area is 46 at 25 cm⁻¹.", "The line at 720 cm⁻¹ is 83% as strong as the strongest, so a small error could make them change places.", "In the vibration at 629 cm⁻¹, with the largest move of an atom taken as 0.1 Å, the first-order changes of length include −0.02 to +0.12 Å for Ti–F (1.77 to 2.00 Å long, and changing most at 1.85) and −0.10 to −0.01 Å for Ca–F (2.23 to 2.61 Å long, and changing most at 2.28).", "For the three strongest lines above 50 cm⁻¹, the sites with at least 15% of the kinetic energy are: F3 (49%) and F6 (26%) in the A line at 629 cm⁻¹; F5 (67%) and Ti (32%) in the A line at 720 cm⁻¹; F5 (64%) and F6 (16%) in the A line at 128 cm⁻¹. An element's sites are numbered in the structure's order.", "The lowest frequency is too near zero to tell whether the crystal would distort, since for such a vibration a real one under 29 cm⁻¹ can't be told from an imaginary one.", "Polar modes are given at their transverse frequencies, with only the Raman area that is scattered within about 15 cm⁻¹ of those. Their longitudinal and oblique waves scatter at other frequencies, up to 796 cm⁻¹, and are left out of the lines, the total and the shares.", "The remaining notes are on the crystal's structure and ground state.", "The crystal lies 38 meV per atom above another structure of this formula, one from our own calculations in space group Pban."]}, "run_times": {"this_property": ["r²SCAN DFPT Γ-point phonons, permittivity and Born charges with their ground state (13 atoms, 48 k-points, further k-points of its own for the field's response): 32 s on 16 vCPUs (Intel Xeon).", "r²SCAN DFPT Raman tensors and χ⁽²⁾ with their ground state (13 atoms, 18 k-points, 48-point k-mesh for the density and further k-points of its own for the field's response): 48 s on 16 vCPUs (Intel Xeon).", "Together these used 21 vCPU-minutes."]}}